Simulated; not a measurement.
{"formula": "NaGa2PaCl8", "space_group": "P2/m", "property": "effective masses", "method": {"name": "r²SCAN+rVV10 without spin–orbit coupling or phonons, as the bare bands' conductivity masses, averaged over each edge's carriers at 300 K", "program": "The DFT code and BoltzTraP2 26.3.1"}, "notes": ["A carrier's mass is the harmonic mean over directions.", "The distance to the next band is the least at one k-point, among the states within 0.1 eV of the edge.", "A density-of-states mass gives the effective density of states at 300 K, and can lie under the conductivity mass where a band isn't parabolic.", "Values are capped at 50 mₑ. A heavier mass is only rough, and the interpolation's noise can make it far too light.", "In reality an actinide's 5f bands are much changed by spin–orbit coupling and by correlation, which are left out, so the figures for any edge that is made of them are only a rough guide.", "Coordinates of k are in the reciprocal axes of the conventional cell.", "The remaining notes are on the crystal's structure and ground state.", "Few compounds of Pa have been made, so a missing competing phase is likelier than usual.", "Where empty 5f levels set the gap, that in r²SCAN+rVV10 can be far narrower than a hybrid functional's, and we haven't tested it against measurement.", "With spin–orbit coupling a gap in r²SCAN+rVV10 is usually too narrow, so it needn't be nearer the real one than the gap without."], "caution": "Some of these results are doubtful; see the notes after them.", "values": {"electron_mass_mₑ": "over 50", "electron_masses_by_direction_mₑ": {"at 3° from the normal to the ab plane": "over 50", "at 3° from a": "over 50", "along b": "over 50"}, "electron_mass_within_layers_mₑ": "over 50", "electron_density_of_states_mass_mₑ": 31, "effective_density_of_conduction_states_at_300_K_per_cm3": 4.3e+21, "conduction_bottom_at": "zone-boundary point k = (0.5, 0, −0.5)", "distance_to_the_next_conduction_band_eV": 0.25, "hole_mass_mₑ": 4.2, "hole_masses_by_direction_mₑ": {"at 13° from c": 3.2, "at 13° from the normal to the bc plane": 3.9, "along b": 7.1}, "hole_mass_within_layers_mₑ": 4.9, "hole_density_of_states_mass_mₑ": 3.4, "effective_density_of_valence_states_at_300_K_per_cm3": 1.6e+20, "valence_top_at": "zone-boundary point k = (0, 0, 0.5)", "distance_to_the_next_valence_band_eV": 0.33}, "structure": {"cell": {"a": 6.458, "b": 8.284, "c": 6.773, "beta": 94.67}, "sites": [["Na", "1a", 0, 0, 0], ["Ga", "2l", 0.5, 0.2242, 0.5], ["Pa", "1b", 0, 0.5, 0], ["Cl", "2m", 0.358, 0, 0.2576], ["Cl", "2n", 0.3492, 0.5, 0.1936], ["Cl", "4o", 0.1207, 0.2751, 0.7719]], "relaxed_in": "r²SCAN+rVV10", "starting_structure": "a calculated one from the Alexandria database"}, "ground_state": {"method": "r²SCAN+rVV10", "program": "dft", "energy_above_hull_meV_per_atom": 137, "magnetic_order": "none"}, "notes_on_the_results": {"notes": ["The conduction band comes within 0.02 eV of its bottom at the zone-boundary point k = (0, 0, 0.5) too.", "Electrons, whose edge lies at the zone-boundary point k = (0.5, 0, −0.5): 1200 mₑ at 3° from the normal to the ab plane, 1900 at 3° from a and 8000 along b, with a harmonic mean of 2000. Within the layers the mass runs from 1400 mₑ along [101] to 8000 along b, with a harmonic mean of 2400. Their band comes within 0.02 eV of that edge at the zone-boundary point k = (0, 0, 0.5), where the gap counts as direct. Their density-of-states mass, with all bands and valleys, is 30.9 mₑ. At the edge's own wavevector, the next band lies 0.25 eV higher. Among the states within 0.1 eV of the edge, that vertical distance is no smaller.", "The gap of these bands, 0.88 eV, is well under HSE06's with spin–orbit coupling, 1.67, so their edges may be other states than the real ones, or have other shapes."], "on_the_method": {"known_error": "We have no test on bands as narrow as its electrons' and holes', whose masses depend strongly on the functional, and whose real carriers often hop as small polarons."}}, "run_times": {"this_property": ["r²SCAN+rVV10 single point with band energies, 4 runs (12 atoms, 72 k-points): from 14 s (bands at 52 k-points) to 21 s (bands at 320 k-points) on 16 vCPUs (Intel Xeon), summing to 69 s.", "BoltzTraP2, band interpolation and Boltzmann transport (12 atoms, 6 bands, 184 irreducible k-points): 3 s on 4 vCPUs (Intel Xeon).", "Together these used 19 vCPU-minutes."]}}